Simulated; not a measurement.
{"formula": "Fe2Ga2S5", "space_group": "P-3m1", "property": "lattice thermal conductivity", "of": {"temperature_K": 300}, "method": {"name": "the phonons' Boltzmann equation with three-phonon, four-phonon and isotope scattering but none by spins, and wave-like tunnelling between branches, on forces from r²SCAN+rVV10", "program": "The DFT code, phono3py 4.13 and FourPhonon 1.3, with our own scripts for the force constants", "known_error": "Our test against measurement left out runs that failed such a check."}, "notes": ["The crystal is taken as perfectly ordered, and any mixing of its elements on one kind of site, as in a solid solution, would usually lower the conductivity, and greatly if their masses differ widely.", "An element's sites are numbered in the order in which the structure lists them.", "Wavevectors q are in the reciprocal axes of the conventional cell.", "The remaining notes are on the crystal's structure and ground state.", "r²SCAN's large moments can open a gap in a chalcogenide or pnictide of Fe, Co or Ni that is really a metal, as FeSe is, though a real gap may also be over twice as wide.", "r²SCAN+rVV10 can choose the wrong magnetic order, or give one to a crystal that really has none."], "caution": "Some of these results are doubtful; see the notes after them.", "values": {"conductivity_W_per_m_K": null}, "structure": {"cell": {"a": 3.625, "c": 14.944}, "sites": [["Fe", "2d", "1/3", "2/3", 0.0948], ["Ga", "2d", "1/3", "2/3", 0.6747], ["S", "1a", 0, 0, 0], ["S", "2d", "1/3", "2/3", 0.3935], ["S", "2d", "1/3", "2/3", 0.822]], "relaxed_in": "r²SCAN+rVV10", "starting_structure": "a calculated one from the Materials Project"}, "ground_state": {"method": "r²SCAN+rVV10", "program": "dft", "energy_above_hull_meV_per_atom": 51, "magnetic_order": "antiferromagnetic", "kind_of_order_is_decided_in_this_method": false}, "notes_on_the_results": {"notes": ["The conductivity isn't settled, since the fitted force constants miss the harmonic forces by 52.2%, where the limit is 15%. That is a failure of the fit, which in a magnet or a metal can come of the electrons changing their state as the atoms move.", "The fitted force constants miss the cubic forces by 27.9%, where the limit is 25%. That is a failure of the fit, which in a magnet or a metal can come of the electrons changing their state as the atoms move. The solution itself came to 2.32 W/(m K), as a mean over directions. That and the figures below may be far off, and count as no values. The force constants were fitted to the forces in 52 randomly displaced supercells, with Born charges found by perturbation theory with PBEsol+U, on the crystal as relaxed in that, with a U of 3.5 eV on Fe.", "By direction, the solution came to 2.96 W/(m K) in the plane of a and b, and 1.03 along c. Across weak bonds the value is the least sure: in three layered crystals, other random supercells moved it by 11 to 24%, and the ratio of the best direction to the worst by up to 37%.", "The forces are those of the antiferromagnetic state that was calculated, at 0 K. Its spins then have less symmetry than the crystal, so the fit averages the force constants over their domains, and misses the harmonic forces by 52.2%. Heat that the spins carry is left out, and so is their scattering of phonons. That scattering would lower the lattice's part, above all where the spins are disordered. In our test at 300 K, MnF₂, MnO and MnTe, and NiO and Fe₂O₃ with a U, came out at 0.7 to 1.4 times their measured conductivities, but Cr₂O₃ at 3.4 times.", "The heat capacity is 1.99 MJ/(m³ K). In displacements as large as classical thermal motion's, the cubic forces are 21% of the harmonic ones. The strongest bonds set that figure, which says little of a loosely held atom. Over all the modes, most of which carry little heat, the phonons' widths are on average 6.4% of their frequencies. Four-phonon collisions make 1% of the scattering of those that carry the heat.", "Half of the heat is carried by phonons below 62 cm⁻¹, and nine tenths below 132, in a spectrum that reaches 422 and whose widest gap runs from 348 to 399. Half is carried by free paths of over 16 nm, in modes that hold 1.1% of the heat capacity. Half is carried by phonons that are faster than 2.4 km/s, and half by those that live longer than 5.2 ps. These medians follow whichever modes still carry the heat, so more scattering can raise them. Those figures are of the mean over directions. In the worst one, half of the heat is carried by modes that hold 0.03% of the heat capacity, and the carriers' velocities have a median component that way of 1.9 km/s, and their lifetimes a median of 61 ps. In the best, those are 1.1%, 2.0 km/s and 4.6 ps.", "By frequency, in steps of 50 cm⁻¹ from zero, the shares of the heat are 43, 30, 19, 1, 2 and 2%, with 4% above 300. By branch, counted from the lowest at each wavevector, the first 6 carry 9, 15, 22, 4, 7 and 7%, and the other 21 together 36%.", "These are the 8 modes with the largest shares of the heat on this mesh of 867 wavevectors, each with its number of equivalent wavevectors, its frequency, speed and lifetime, and their joint share: branch 3 at q = (1/17, 0, 0), ×6, 34 cm⁻¹, 5.2 km/s, 24 ps, 8.3%; branch 3 at q = (0, 0, 1/3), ×2, 27 cm⁻¹, 2.6 km/s, 110 ps, 4.4%; branch 3 at q = (1/17, 0, 1/3), ×6, 37 cm⁻¹, 4.0 km/s, 19 ps, 4.0%; branch 2 at q = (0, 1/17, 1/3), ×6, 26 cm⁻¹, 2.3 km/s, 50 ps, 3.5%; branch 3 at q = (0, 1/17, 1/3), ×6, 36 cm⁻¹, 4.0 km/s, 13 ps, 2.7%; branch 1 at q = (1/17, 0, 0), ×6, 12 cm⁻¹, 2.4 km/s, 30 ps, 2.2%; branch 2 at q = (1/17, 0, 1/3), ×6, 26 cm⁻¹, 2.3 km/s, 26 ps, 1.9%; branch 2 at q = (0, 0, 1/3), ×2, 14 cm⁻¹, 1.5 km/s, 120 ps, 1.7%. The modes nearest Γ also stand for the longer waves that the mesh misses, so their shares, and those of the lowest frequencies, depend on the mesh.", "It would be 1% higher without four-phonon scattering, 2% higher with one isotope of each element, and 1% lower by relaxation times, which treat every collision as resisting the flow. Tunnelling between modes gives 8% of it, or 0.19 W/(m K), which is left out of the shares of the heat above. Our own correction for the longest sound waves, which phono3py's mesh samples poorly, gives 12% of the conductivity. In grains of 100 nm, whose walls scatter every phonon, it is 1.77 W/(m K), or 76% as much. That includes 0.19 W/(m K) of tunnelling, which was calculated again with the walls' scattering added to the modes' widths. Of the heat in those grains, tunnelling aside, half is carried below 76 cm⁻¹ and nine tenths below 195, and the lowest three branches carry 34%. With tunnelling, the conductivity within such a grain is 2.41 W/(m K) along a, 2.41 along b and 0.49 along c. Tunnelling isn't calculated again for the mean values without four-phonon scattering and with one isotope of each element, but is held at 0.19 W/(m K).", "By the fitted force constants, the lowest optical mode at Γ is 38 cm⁻¹, moving the atoms mostly perpendicular to c, with 66% of its kinetic energy on Ga and 30% on S (27% on S2); and the lowest mode of the waves that double the cell, at A, is 17 cm⁻¹, moving the atoms mostly perpendicular to c, with 40% of its kinetic energy on S (19% on S3 and 12% on S2), 32% on Fe and 27% on Ga. Under 40 cm⁻¹ the fit can be off by tens of cm⁻¹, and can hide a weak instability. A mode can be low because its atoms are heavy, so these shares needn't show which atom is held most loosely.", "At 300 K its phonons are strongly damped. Heat then also shifts their frequencies, which is left out, and can change the value by a third or more.", "Its harmonic spectrum, by frozen waves, isn't settled, since shifts of the atoms by about 0.003 Å changed the energy or the moments by more than harmonic forces allow. So its stability isn't known, and the same may have spoilt the numbers here.", "The remaining notes are on the crystal's structure and ground state.", "Another structure of this formula, one from the Materials Project in space group P6_3/mmc, lies 10 meV per atom below the crystal.", "The magnetic order is in doubt, since the runs that ranked the orders may have filled the orbitals differently.", "In its magnetic order, a distortion strains the crystal by up to 0.7% and shifts atoms by up to 0.04 Å, which is averaged out in the structure that is given."]}, "run_times": {"this_property": ["Drawing of randomly displaced supercells: 1 s on 4 vCPUs (AMD EPYC).", "r²SCAN+rVV10 single point, 56 runs (spin-polarised): from 2.4 min (54 atoms, 28 k-points) to 26 min (90 atoms, 36 k-points) on 16 vCPUs (AMD EPYC), summing to 6.0 h.", "PBEsol+U single point, 6 runs (18 atoms, spin-polarised): from 8 s (15 k-points, light settings) to 40 s (40 k-points) on 4 vCPUs (AMD EPYC), summing to 2.6 min.", "PBEsol+U single point (18 atoms, 120 k-points, spin-polarised): 24 s on 16 vCPUs (AMD EPYC).", "PBEsol+U search for the lowest filling of the orbitals, 3 runs (18 atoms, 15 k-points, spin-polarised, light settings): 25 s to 3.2 min each on 4 vCPUs (AMD EPYC), summing to 5.0 min.", "PBEsol+U relaxation, 4 runs (18 atoms, spin-polarised): from 16 s (64 k-points, 2 steps) to 38 s (64 k-points, 7 steps) on 16 vCPUs (AMD EPYC), summing to 99 s.", "PBEsol+U single point with band energies, 2 runs (18 atoms, 120 k-points, spin-polarised): 23 s (bands at 21 k-points) and 54 s (bands at 147 k-points) on 16 vCPUs (AMD EPYC).", "PBEsol+U DFPT permittivity and Born charges with their ground state (18 atoms, 75 k-points, 384-point k-mesh for the field's response in a reduced basis, spin-polarised): 9.2 min on 32 vCPUs (Intel Xeon).", "phono3py and FourPhonon, phonon Boltzmann transport with three-phonon scattering and randomly sampled four-phonon processes, after a fit of force constants to given forces (9 atoms, 867 three-phonon q-points): 3.1 min on 16 vCPUs (AMD EPYC).", "Together these used 103 vCPU-hours."]}}